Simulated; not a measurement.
{"formula": "Ba2HfO4", "space_group": "I4/mmm", "property": "elastic stiffness", "method": {"name": "r²SCAN, from the stresses under strains of about 1% with the atoms relaxed, at 0 K", "program": "dft", "known_error": "In our tests of r²SCAN on semiconductors and insulators without moments, the bulk modulus was typically 6% from the measured one (167 crystals), and the shear modulus 4%, mostly too high (57)."}, "notes": ["The constants are the independent ones, in Voigt's notation, with x along a and y in the plane of a and b.", "The first three moduli are a polycrystal's, as Hill's means of Reuss's and Voigt's bounds, and they give the sound speeds and the Debye temperature. The hydrostatic bulk modulus is a single crystal's, in the limit of zero pressure. The minimum conductivity is Cahill's estimate of what vibrations alone would carry in the same solid fully disordered, at high temperature, and isn't the crystal's.", "An elastically stable crystal can still have unstable vibrations.", "The values leave out spin–orbit coupling.", "The remaining notes are on the crystal's structure and ground state.", "The gap in r²SCAN is typically 20 to 30% too narrow, by our tests."], "structure": {"cell": {"a": 4.167, "c": 13.482}, "sites": [["Ba", "4e", 0, 0, 0.3523], ["Hf", "2a", 0, 0, 0], ["O", "4c", 0, 0.5, 0], ["O", "4e", 0, 0, 0.1561]], "relaxed_in": "r²SCAN", "starting_structure": "a calculated one from the Materials Project"}, "values": {"bulk_modulus_GPa": 120, "shear_modulus_GPa": 62.2, "young_modulus_GPa": 159, "poisson_ratio": 0.28, "elastically_stable": true, "elastic_constants_GPa": {"C11": 242, "C12": 59.9, "C13": 69.0, "C33": 200, "C44": 45.9, "C66": 68.3}, "density_g_per_cm3": 7.34, "hydrostatic_bulk_modulus_GPa": 119, "bulk_modulus_bounds_GPa": [119, 120], "shear_modulus_bounds_GPa": [60.0, 64.5], "universal_anisotropy_index": 0.37, "bulk_over_shear_modulus": 1.92, "young_moduli_along_x_y_z_GPa": [212, 212, 169], "linear_compressibilities_along_x_y_z_per_TPa": [2.58, 2.58, 3.22], "longitudinal_sound_speed_km_per_s": 5.26, "transverse_sound_speed_km_per_s": 2.91, "mean_sound_speed_km_per_s": 3.24, "debye_temperature_K": 378, "minimum_lattice_thermal_conductivity_W_per_m_K": 0.94}, "ground_state": {"method": "r²SCAN", "program": "dft", "energy_above_hull_meV_per_atom": 0, "magnetic_order": "none"}, "run_times": {"this_property": ["r²SCAN relaxation in a fixed cell for the elastic constants, 5 runs (7 atoms, 147 k-points): from 14 s to 53 s (both of those: 5 steps) on 4 vCPUs (AMD EPYC), summing to 2.9 min."]}}